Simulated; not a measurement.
{"material": "amorphous Sb₁₁Ga₁₀S₇₉", "family": "chalcogenide glasses", "design": {"Ge": 0, "As": 0, "Sb": 11, "Si": 0, "Ga": 10, "chalcogens": {"S": 100}}, "nominal_atomic_percent": {"Sb": 11, "Ga": 10, "S": 79.0}, "method": "One small cell of this glass, which a learned potential quenched from the melt. r²SCAN-D3 in the DFT code relaxed the atoms without spin, in a cell whose volume the potential had set, and HSE06 was run on the result. A gap lies between a cell's highest filled and lowest empty levels at Γ. The gap without tail states leaves about four orbitals per hundred atoms out of each band. The formation energy is from the elements' crystals, with no correction. The quench is many orders of magnitude faster than any real melt's, and the glass has no hydrogen or pores, so a deposited film may be denser or lighter. This composition may crystallise or unmix when it is really melted. In tests r²SCAN-D3 lowered the potential's resting cells by 20 to 75 meV/atom, so the potential's structures are approximate. No glass with Sb and without Ge was compared with measurements. In such selenides this potential has given Sb four Se at 2.72 Å, where measured Ge–Ga–Sb–Se glasses have three at 2.58 Å, so this network may be its artefact.", "check_against_measurements": "None of these values has been checked against measurements.", "atoms_in_the_cell": {"Ga": 8, "S": 62, "Sb": 8}, "shows_crystalline_order": false, "formation_energy_ev_per_atom": -0.139, "relaxation": {"converged": true, "steps": 18, "energy_change_ev": -2.481, "largest_force_left_ev_per_angstrom": 0.059}, "structure_from_the_learned_potential": {"cubic_cell_side_angstrom": 12.679, "positions_angstrom": {"Ga": [[5.995, 9.372, 4.008], [7.76, 6.02, 4.64], [4.416, 12.321, 8.675], [3.664, 11.66, 3.888], [8.826, 8.967, 6.421], [9.121, 5.617, 11.279], [6.682, 4.929, 0.842], [5.973, 3.475, 10.487]], "S": [[0.608, 2.558, 9.092], [10.639, 0.761, 3.176], [2.898, 8.532, 4.738], [3.754, 11.73, 1.575], [6.774, 11.052, 11.961], [5.831, 2.972, 0.01], [2.759, 4.578, 10.892], [9.788, 6.019, 3.561], [10.905, 4.827, 10.074], [4.293, 0.182, 10.916], [11.94, 11.128, 12.427], [2.41, 5.302, 6.795], [11.356, 1.018, 6.322], [5.532, 10.303, 8.359], [7.158, 9.275, 2.001], [4.268, 7.377, 9.476], [8.532, 11.209, 6.862], [10.051, 3.071, 9.424], [11.965, 3.694, 1.483], [5.457, 6.713, 0.222], [4.016, 2.169, 3.029], [10.169, 10.802, 0.671], [0.209, 7.674, 9.472], [8.713, 0.338, 3.769], [2.437, 0.94, 11.24], [1.22, 11.192, 8.732], [8.522, 3.088, 5.769], [0.451, 5.919, 6.723], [11.855, 4.336, 6.412], [2.36, 5.864, 1.296], [0.539, 11.868, 1.192], [2.843, 1.108, 4.288], [11.801, 12.597, 4.659], [4.199, 8.222, 3.183], [3.927, 3.725, 9.47], [9.559, 7.801, 8.185], [3.008, 4.851, 4.874], [5.603, 1.395, 7.75], [8.936, 11.301, 8.837], [7.177, 11.2, 1.287], [2.423, 12.344, 7.519], [2.186, 10.621, 0.964], [6.963, 1.82, 9.189], [1.906, 10.304, 4.481], [10.269, 9.136, 4.631], [6.866, 7.947, 5.651], [7.3, 5.321, 9.876], [8.12, 4.907, 6.606], [10.876, 7.202, 4.851], [7.564, 1.651, 2.689], [11.549, 1.656, 9.536], [5.704, 11.426, 4.772], [8.914, 4.887, 0.704], [4.032, 8.915, 8.16], [1.201, 8.157, 11.154], [12.362, 10.545, 7.521], [0.44, 3.491, 3.157], [6.228, 4.888, 3.337], [12.457, 8.1, 1.574], [9.486, 7.912, 11.58], [5.186, 9.817, 11.83], [0.173, 2.658, 12.622]], "Sb": [[0.725, 2.397, 6.608], [10.873, 9.489, 9.304], [2.704, 2.926, 0.093], [10.008, 8.347, 1.293], [6.237, 2.661, 4.508], [1.169, 5.889, 3.49], [0.314, 6.325, 12.654], [6.346, 7.689, 10.866]]}}, "structure_relaxed_by_dft": {"cubic_cell_side_angstrom": 12.679, "positions_angstrom": {"Ga": [[5.897, 9.539, 3.959], [7.592, 6.186, 4.579], [4.177, 12.287, 8.679], [3.546, 11.825, 3.751], [8.957, 9.161, 6.276], [9.084, 5.446, 11.225], [6.66, 4.873, 0.862], [5.925, 3.357, 10.376]], "S": [[0.613, 2.535, 9.407], [10.863, 1.007, 3.413], [2.886, 8.79, 5.078], [3.819, 11.265, 1.54], [7.034, 11.21, 12.009], [5.725, 2.922, 12.636], [3.017, 4.587, 11.143], [9.452, 6.242, 3.305], [10.834, 4.913, 9.944], [4.111, 12.414, 10.983], [12.18, 11.019, 12.134], [2.456, 5.552, 6.726], [11.394, 1.161, 6.699], [5.169, 10.263, 8.06], [7.114, 9.322, 1.971], [4.015, 7.538, 9.832], [8.888, 11.301, 7.12], [10.104, 3.087, 9.319], [12.135, 3.838, 1.334], [5.595, 6.78, 0.265], [3.997, 2.134, 2.539], [10.356, 10.835, 0.316], [0.319, 7.752, 9.696], [8.864, 0.294, 3.671], [2.49, 0.818, 11.469], [1.265, 10.726, 8.512], [8.638, 3.276, 5.484], [0.538, 6.198, 6.731], [11.895, 4.574, 6.607], [2.432, 5.596, 1.396], [0.744, 11.57, 1.004], [2.675, 1.28, 3.81], [11.798, 0.11, 4.947], [4.059, 8.248, 3.494], [3.783, 3.591, 9.56], [9.76, 7.769, 7.891], [2.849, 4.734, 4.843], [5.461, 1.249, 7.77], [8.867, 11.047, 9.131], [7.303, 11.259, 1.407], [2.11, 12.369, 7.644], [2.19, 10.096, 1.272], [6.87, 1.638, 9.226], [1.864, 10.517, 4.633], [10.419, 9.236, 4.501], [6.948, 8.202, 5.553], [7.178, 5.277, 9.886], [7.725, 4.884, 6.413], [10.768, 7.196, 4.563], [7.795, 1.551, 2.478], [11.511, 1.742, 10.018], [5.581, 11.616, 4.68], [8.838, 4.526, 0.534], [3.879, 8.719, 8.147], [1.518, 8.248, 11.199], [12.287, 10.356, 7.436], [12.305, 4.165, 3.346], [6.138, 4.965, 3.17], [12.36, 7.783, 1.361], [9.321, 7.822, 11.464], [5.49, 10.098, 11.564], [0.563, 2.222, 0.813]], "Sb": [[0.689, 2.6, 6.902], [10.741, 9.35, 9.391], [3.005, 2.826, 0.307], [9.947, 8.433, 1.155], [6.58, 2.694, 4.322], [1.219, 6.124, 3.515], [0.601, 6.168, 12.435], [6.386, 7.58, 10.829]]}}, "run_times": ["a learned potential's quench at 0.5 K/ps in LAMMPS, 4 melts to a run, 4 runs (400 atoms): 6,851 to 6,923 s each on 4 vCPUs (AMD EPYC).", "a learned potential's quench of 6 small cells in LAMMPS (78 atoms): 292 s on 4 vCPUs (AMD EPYC).", "r²SCAN-D3 relaxation, 6 runs (78 to 83 atoms): 116 to 448 s each on 16 vCPUs (AMD EPYC, Intel Xeon).", "r²SCAN-D3 single point, 6 runs (78 to 83 atoms): 8 to 14 s each on 16 vCPUs (AMD EPYC).", "HSE06 single point, 6 runs (78 to 83 atoms): 20 to 46 s each on 16 vCPUs (AMD EPYC, Intel Xeon)."]}